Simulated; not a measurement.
{"formula": "CoSb3", "space_group": "Im-3", "property": "relaxed structure and ground state", "method": {"name": "BEEF-vdW", "program": "VASP 6.6.1", "in_general": "The crystal is relaxed with density functional theory in VASP, a plane-wave PAW code, using BEEF-vdW, a nonlocal van der Waals functional that was trained on molecules, solids and surfaces, with spin. DFT starts from a learned potential's guess (PET-MAD or PET-OMat) where that lies near the starting structure, and from the starting structure too where the guess goes far. A few collinear magnetic orders are tried wherever a moment survives, and the relaxation keeps the starting symmetry unless such an order lowers it. All this is at 0 K, for perfectly ordered crystals, without zero-point energy, spin–orbit coupling or a Hubbard U. VASP gives the energies, forces and stresses, and our own optimiser moves the atoms and the cell, with the stress corrected for the finite cutoff."}, "values": {"volume_Å3_per_atom": 24.22, "density_g_per_cm3": 7.27, "formation_energy_eV_per_atom": -0.107, "band_gap_eV": 0.0, "magnetic_order": "none"}, "structure": {"cell": {"a": 9.185}, "sites": [["Co", "8c", 0.25, 0.25, 0.25], ["Sb", "24g", 0, 0.1587, 0.334]], "relaxed_in": "BEEF-vdW", "starting_structure": "a measured one from the Crystallography Open Database", "before_relaxation": {"space_group": "Im-3", "cell": {"a": 9.035}, "sites": [["Co", "8c", 0.25, 0.25, 0.25], ["Sb", "24g", 0, 0.1602, 0.3351]]}}, "measured": ["Measured at an unlisted temperature: a = 9.035 Å (Acta Chemica Scandinavica A 28, 99, 1974; COD 9015513). The relaxed volume is 5.1% larger. In the measured cell, the relaxed fractional coordinates put every atom within 0.02 Å of its measured place."], "notes_on_the_results": {"notes": ["Relaxed CoSb₃: space group Im-3, 16 atoms in the primitive cell, 24.22 Å³ per atom, 7.27 g/cm³", "Neighbours: Co has 6 Sb at 2.56 Å [octahedron, angles 86 to 94°]. Sb has 2 Co at 2.56 Å (127° apart) and 2 Sb at 2.92 and 3.05 Å.", "Formation energy: −0.107 eV per atom, from ferromagnetic hcp Co (space group P6_3/mmc) and rhombohedral Sb (space group R-3m).", "Magnetism: no moments. No lower state came from starting with parallel spins.", "Band gap (BEEF-vdW): none, or under 0.05 eV, as the valence and conduction bands touch or nearly do. The density of states at the Fermi level, averaged over about 0.1 eV, is under 0.02 per eV per atom."]}, "run_times": {"this_calculation": ["VASP, BEEF-vdW single point, 4 runs (16 atoms): from 91 s (3×3×3 k-mesh, spin-polarised, light settings) to 2.7 min (5×5×5 k-mesh) on 32 vCPUs, summing to 8.0 min.", "The learned potential PET-OMat, finite-difference Hessian to precondition DFT's relaxation (16 atoms): 11 s on 4 vCPUs (AMD EPYC).", "VASP, BEEF-vdW relaxation (16 atoms, 4×4×4 k-mesh, 3 steps): 6.5 min on 32 vCPUs (AMD EPYC).", "VASP, BEEF-vdW single point with band energies (16 atoms, 5×5×5 k-mesh, bands at 111 k-points): 13 min on 32 vCPUs (AMD EPYC).", "Together these used 15 vCPU-hours."]}}